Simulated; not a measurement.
{"formula": "ZnAs", "space_group": "Pbca", "property": "the gap in a hybrid whose exact exchange follows the crystal's screening at every distance", "method": {"name": "a range-separated dielectric-dependent hybrid, starting from the crystal as relaxed in r²SCAN", "program": "dft", "run_in": "DD-RSH-CAM with spin–orbit coupling", "in_general": "DD-RSH-CAM (Chen et al., 2018, Phys. Rev. Materials 2, 073803) has full exact exchange at short range, and at long range a share 1/ε∞, by r²SCAN. Elements beyond Ni bring spin–orbit coupling, except beside some lanthanides. Zero-point motion is omitted. On 37 semiconductors without O or Cu, at measured cells, its mean error was 0.16 eV, and plain HSE06's 0.22. Many oxides' gaps are 0.5 to 1 eV too wide. The DFT code gives the permittivity, the screening and the levels. Our own scripts fit the range, and find the band edges, taking levels between the k-mesh's points from a like hybrid of shorter range."}, "notes": ["The DFT code calculated the crystal as relaxed in r²SCAN, with no atom moved, and made its orbitals self-consistent in the dielectric-dependent hybrid DD-RSH-CAM. Here its share of exact exchange falls from 100% at short range to 6.1% at long range, and the rest is PBE's. The share is half way down when two electrons are 0.38 Å apart."], "values": {"band_gap_by_DD-RSH-CAM_in_eV": 0.85, "excess_of_the_least_direct_gap_over_the_band_gap_by_DD-RSH-CAM_in_eV": 0.49, "electronic_permittivity_by_r²SCAN": 16.49, "inverse_range_of_the_screening_in_Å⁻¹": 1.25}, "structure": {"cell": {"a": 5.676, "b": 7.24, "c": 7.563}, "sites": [["Zn", "8c", 0.0361, 0.1149, 0.1333], ["As", "8c", 0.1367, 0.5738, 0.8991]], "relaxed_in": "r²SCAN", "starting_structure": "a measured one from the Crystallography Open Database"}, "notes_on_the_results": {"notes": ["The share at long range is the inverse of the electronic permittivity, which by perturbation theory in r²SCAN is 16.5, the mean of the principal values 15.3, 15.8 and 18.3.", "The inverse range, μ = 1.25 Å⁻¹, is fitted to the screening, as calculated at 1306 wavevectors in the random-phase approximation on r²SCAN's bands.", "Band gap in DD-RSH-CAM, with spin–orbit coupling: 0.85 eV, indirect, from a point near k = (0.45, 0, 0) to a point near k = (0.28, 0.24, 0.12). At their nearest, the two edges' k-points lie 0.30 Å⁻¹ apart. The least direct gap is 1.34 eV, at a point near k = (0.34, 0.13, 0). Without the coupling the band gap is 0.86 eV. The change that the coupling makes was found on a coarser k-mesh. Here k is in the reciprocal axes of the conventional cell."]}, "run_times": {"this_calculation": ["r²SCAN DFPT permittivity and Born charges with their ground state (16 atoms, 72 k-points, 336-point k-mesh for the density and further k-points of its own for the field's response): 2.2 min on 16 vCPUs (Intel Xeon).", "RPA@r²SCAN dielectric matrix at one q-point with its ground state (16 atoms, 2 k-points, 1,297 empty bands, 150 eV screening cutoff): 53 s on 16 vCPUs (AMD EPYC).", "DD-RSH-CAM single point, 2 runs (16 atoms): 68 s (3×3×3 k-mesh) and 2.0 min (54 k-points) on 16 vCPUs (AMD EPYC).", "DD-RSH-CAM's screened stand-in single point with band energies, 2 runs (16 atoms, bands at 8 k-points): 3.5 min (3×3×3 k-mesh) and 5.1 min (54 k-points) on 16 vCPUs.", "r²SCAN+SOC single point with band energies (16 atoms, 48 k-points, with a search for the band edges over many further k-points): 28 s on 16 vCPUs (AMD EPYC).", "DD-RSH-CAM+SOC single point (16 atoms, 3×3×3 k-mesh): 11 min on 16 vCPUs (AMD EPYC).", "DD-RSH-CAM's screened stand-in+SOC single point with band energies (16 atoms, 3×3×3 k-mesh, bands at 3 k-points): 19 min on 16 vCPUs (Intel Xeon).", "Together these used 12 vCPU-hours."]}}